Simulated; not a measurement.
{"formula": "V4Sn2CN", "space_group": "P-3m1", "property": "magnetic ground state among collinear orders", "method": {"name": "r²SCAN", "program": "dft", "known_error": "On metals of V to Ni other than oxides and halides in our tests, it told rightly whether a magnet has a net moment or is an antiferromagnet in 82 of 96, made strong magnets' net moments 14% too large on average, and gave moments to 13 of 22 that have no magnetic order. Its competing phases and elements may have used any of our builds. Put on one zero, their energies agreed within 0.13 meV per atom in nine of ten, but about one magnetic run in fifty ended in another state."}, "notes": ["The moments are spins alone, and a site's is that within a sphere whose radius is about 0.4 of its atom's shortest bond.", "A label such as V1 counts that element's sites, in the structure's order.", "The values with spin–orbit coupling rest on a further run, with no atom moved and the spins started along c. All the others leave it out.", "Plain r²SCAN's moments in the antiferromagnetic metals that we tested were about right where the measured ones are large, but 1 to 2 μB too high where those are about 2 μB or less. Plain r²SCAN also gives moments, small or large, to many metals that have no magnetic order."], "caution": "Some of these results are doubtful; see the notes after them.", "values": {"magnetic_order": "antiferromagnetic", "kind_of_order_is_decided_in_this_method": true, "net_moment_μB_per_formula_unit": 0.0, "site_moments_μB": {"V1": [0.6, -0.6], "V2": [1.23, -1.23], "Sn": [0.04, -0.04]}, "with_spin_orbit": {"sizes_of_spin_moments_μB": {"V": {"from": 0.6, "to": 1.24}}}, "without_it_on_the_same_k_points": {"sizes_of_spin_moments_μB": {"V": {"from": 0.6, "to": 1.24}}}, "list_of_orders": [{"order": "the ground state's order (spins opposed in all of the V2–V2 pairs at 2.56 Å, all of the V1–V1 pairs at 2.66 Å and all of the V2–V2 pairs at 4.03 Å)", "energy_meV_per_magnetic_atom": -47}, {"order": "spins opposed in all of the V2–V2 pairs at 2.56 Å and all at 4.03 Å (1.1 μB on only half of the V)", "energy_meV_per_magnetic_atom": -42}, {"order": "spins opposed in none of the V2–V2 pairs at 2.56 Å, all of the V1–V1 pairs at 2.66 Å and none of the V2–V2 pairs at 4.03 Å (0.2 to 0.5 μB on V)", "energy_meV_per_magnetic_atom": -5.1}, {"order": "parallel spins (0.2 μB on V)", "energy_meV_per_magnetic_atom": 0}]}, "structure": {"cell": {"a": 3.12, "c": 12.949}, "sites": [["V", "2d", "1/3", "2/3", 0.0766], ["V", "2d", "1/3", "2/3", 0.4261], ["Sn", "2d", "1/3", "2/3", 0.7503], ["C", "1a", 0, 0, 0], ["N", "1b", 0, 0, 0.5]], "relaxed_in": "r²SCAN", "starting_structure": "a calculated one from the Open Quantum Materials Database"}, "ground_state": {"method": "r²SCAN", "program": "dft", "energy_above_hull_meV_per_atom": 85}, "notes_on_the_results": {"notes": ["By their coarse meshes of k-points, the list's energies can be several meV off.", "Spins are opposed in all of the V2–V2 pairs at 2.63 Å and in all of the V1–V1 pairs at 2.68 Å. The spins form (001) layers 1.9 to 4.5 Å apart, two up and two down. The pairs that N bridges at over 140° are V–N–V at 4.08 Å (180°), all opposed.", "This is the lowest state found from 19 collinear starts. The list's distances and energies, per V, are from rougher runs with fewer k-points, on the structure relaxed from parallel spins. With the two compared states relaxed and with the full k-points, this state lies 58 meV per V below parallel spins. The list leaves out further states, from −0.8 up."]}}